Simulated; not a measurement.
{"formula": "Ba2YReO6", "space_group": "Fm-3m", "property": "relaxed structure and formation energy", "method": {"name": "r²SCAN", "program": "dft", "known_error": "On oxides and halides in our tests, it missed measured formation enthalpies by 0.07 eV per atom and volumes by 1% on average. Its competing phases and elements may have used one too. Put on one zero, their energies agreed within 0.13 meV per atom in nine of ten, but about one magnetic run in fifty ended in another state."}, "notes": ["A learned potential took the relaxation's first steps, and DFT finished it. No distortion of lower symmetry was looked for, except any that an order of spins or orbitals brings, so the crystal may be unstable against one.", "The values with spin–orbit coupling rest on a further run, with no atom moved and the spins started along c. All the others leave it out.", "The hull is built from a list of measured and predicted phases of these elements, in the same method. Most of those were relaxed by a learned potential and then loosely by DFT, which in a few left the potential's cell as it was.", "In our tests the cohesive energies of 22 transition metals missed by 0.4 eV per atom on average, and a compound carries its elements' errors in proportion.", "The states at the Fermi level are averaged over about 0.1 eV.", "Our list of phases has no other structure of this formula, so none was compared.", "Without a U, r²SCAN can turn an insulating oxide or halide with moments into a metal.", "The magnetic orders were compared without spin–orbit coupling, which is strong on Re, and can change which is lowest.", "r²SCAN can give a metal moments that are too large, or that the real one lacks, and can choose the wrong order."], "caution": "Some of these results are doubtful; see the notes after them.", "values": {"formation_energy_eV_per_atom": -2.925, "energy_above_hull_meV_per_atom": 0, "cohesive_energy_eV_per_atom": 6.2, "band_gap_eV": 0.0, "states_at_fermi_level_per_eV_per_atom": 0.4, "unenhanced_sommerfeld_coefficient_mJ_per_K2_per_mol_of_atoms": 0.95, "density_g_per_cm3": 7.28, "volume_Å3_per_atom": 14.73, "magnetic_order": "ferromagnetic", "kind_of_order_is_decided_in_this_method": false, "net_moment_μB_per_formula_unit": 2.0, "formation_energy_with_spin_orbit_eV_per_atom": -2.922, "band_gap_with_spin_orbit_eV": 0.0, "states_at_fermi_level_with_spin_orbit_per_eV_per_atom": 0.35, "dimensions_of_bonding": 3, "is_polar": false, "nearest_neighbours_Å": {"Re–O": 1.97, "Y–O": 2.23, "Ba–O": 2.97}, "neighbours": {"Ba": "12 O at 2.97 Å [BaO₁₂ cuboctahedron]", "Y": "6 O at 2.23 Å [YO₆ octahedron]", "Re": "6 O at 1.97 Å [ReO₆ octahedron]", "O": "1 Re at 1.97 Å, 1 Y at 2.23 Å and 4 Ba at 2.97 Å"}, "shortest_distances_of_other_pairs_Å": {"Ba–Y": 3.63, "Ba–Re": 3.63}, "lowest_mixture_of_other_formulas": [{"formula": "Ba11Re4O24", "space_group": "I4_1/a", "share_of_atoms": 0.6, "formation_energy_eV_per_atom": -2.668, "structure_is_by_analogy": true}, {"formula": "Y2O3", "space_group": "Ia-3", "share_of_atoms": 0.231, "formation_energy_eV_per_atom": -3.871, "structure_is_from": "the Materials Project"}, {"formula": "Ba4YRe2O12", "space_group": "R-3m", "share_of_atoms": 0.146, "formation_energy_eV_per_atom": -2.785, "structure_is_by_analogy": true}, {"formula": "Re", "share_of_atoms": 0.023}], "energy_above_that_mixture_meV_per_atom": -24}, "measured": ["Measured on Ba2YReO6 (P21/c): volume 14.68 Å³/atom (diffraction)."], "structure": {"cell": {"a": 8.384}, "sites": [["Ba", "8c", 0.25, 0.25, 0.25], ["Y", "4a", 0, 0, 0], ["Re", "4b", 0.5, 0.5, 0.5], ["O", "24e", 0.2655, 0, 0]], "relaxed_in": "r²SCAN", "before_relaxation": {"source": "a calculated one from the Materials Project", "space_group": "Fm-3m", "cell": {"a": 8.478}, "sites": [["Ba", "8c", 0.25, 0.25, 0.25], ["Y", "4a", 0, 0, 0], ["Re", "4b", 0.5, 0.5, 0.5], ["O", "24e", 0.2656, 0, 0]]}}, "notes_on_the_results": {"notes": ["The formation energy is relative to bcc Ba, hcp Y (ferromagnetic in r²SCAN, unlike the real metal; the moments lower it by about 40 meV per atom), hcp Re and O₂ molecules.", "The relaxed crystal is itself among the listed phases, one from the Materials Project, and the Materials Project or the COD lists a sample in its space group.", "The magnetic order is undecided, since the lowest states are too close to rank with confidence.", "The Re ions lie on a symmetry axis and, by a rough count from the net moment, may have their d level partly filled. Uniform strains that split it led to no clearly lower state, but no run started from a Jahn–Teller distortion that alternates from ion to ion. So r²SCAN could have missed a gap that needs such a distortion, or an order of the orbitals or charges."]}, "run_times": {"relaxation_and_ground_state": ["r²SCAN single point, 11 runs: from 6 s (10 atoms, 128 k-points, spin-polarised, light settings) to 18 s (10 atoms, 9×9×9 k-mesh, spin-polarised) on 4 vCPUs (AMD EPYC), summing to 1.8 min.", "r²SCAN single point, 2 runs (spin-polarised): 12 s (40 atoms, 32 k-points, light settings) and 14 s (20 atoms, 294 k-points) on 16 vCPUs (AMD EPYC).", "r²SCAN relaxation, 3 runs (spin-polarised): from 7 s (10 atoms, 7×7×7 k-mesh, 5 steps) to 21 s (20 atoms, 150 k-points, 8 steps) on 16 vCPUs, summing to 40 s.", "r²SCAN single point with band energies (10 atoms, 9×9×9 k-mesh, bands at 68 k-points, spin-polarised): 7 s on 16 vCPUs (AMD EPYC).", "r²SCAN single point with band energies (10 atoms, 9×9×9 k-mesh, bands at 12 k-points, spin-polarised): 17 s on 4 vCPUs (AMD EPYC).", "r²SCAN single point with density of states (10 atoms, 5×5×5 k-mesh, 10×10×10 k-mesh for the density of states, spin-polarised): 10 s on 4 vCPUs (AMD EPYC).", "r²SCAN+SOC single point with density of states (10 atoms, 5×5×5 k-mesh, 10×10×10 k-mesh for the density of states): 52 s on 16 vCPUs (Intel Xeon).", "Together these used 42 vCPU-minutes."]}}